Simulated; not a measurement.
{"formula": "Tl2TeI6", "space_group": "P2_1/c", "property": "relaxed structure and ground state", "method": {"name": "MS2", "program": "VASP 6.6.1", "in_general": "The crystal is relaxed with density functional theory in VASP, a plane-wave PAW code, using MS2, a meta-GGA functional, with spin. DFT starts from a learned potential's guess (PET-MAD or PET-OMat) where that lies near the starting structure, and from the starting structure too where the guess goes far. A few collinear magnetic orders are tried wherever a moment survives, and the relaxation keeps the starting symmetry unless such an order lowers it. All this is at 0 K, for perfectly ordered crystals, without zero-point energy, spin–orbit coupling, a Hubbard U or long-range dispersion forces. VASP gives the energies, forces and stresses, and our own optimiser moves the atoms and the cell, with the stress corrected for the finite cutoff. In our tests, runs on one structure settled in states up to 0.17 eV per atom apart, and volumes were up to 8% too small.", "caveats": ["Spin–orbit coupling, which is left out, may narrow this gap. In our tests on 202 insulators with thallium, pooled over methods from PBE and r²SCAN to hybrids and G₀W₀, it took 0.15 eV off the gap in the median, and up to 1.0."]}, "values": {"volume_Å3_per_atom": 41.53, "density_g_per_cm3": 5.77, "formation_energy_eV_per_atom": -0.348, "band_gap_eV": 1.81, "least_direct_gap_eV": 1.92, "magnetic_order": "none"}, "structure": {"cell": {"a": 7.779, "b": 8.589, "c": 13.553, "beta": 124.36}, "sites": [["Tl", "4e", 0.2838, 0.1019, 0.7502], ["Te", "2a", 0, 0, 0], ["I", "4e", 0.1612, 0.0116, 0.2552], ["I", "4e", 0.2245, 0.7042, 0.0424], ["I", "4e", 0.3592, 0.1826, 0.0464]], "relaxed_in": "MS2", "starting_structure": "a measured one from the Crystallography Open Database", "before_relaxation": {"space_group": "P2_1/c", "cell": {"a": 7.765, "b": 8.174, "c": 13.756, "beta": 124.2}, "sites": [["Tl", "4e", 0.2902, 0.0815, 0.7551], ["Te", "2a", 0, 0, 0], ["I", "4e", 0.1817, 0.0024, 0.2526], ["I", "4e", 0.2366, 0.7084, 0.025], ["I", "4e", 0.3555, 0.1926, 0.0439]]}}, "measured": ["Measured at an unlisted temperature: a = 7.765 Å, b = 8.174 Å, c = 13.756 Å and β = 124.20° (Journal of Alloys and Compounds 367, 115, 2004; COD 1533514). The relaxed volume is 3.5% larger. In the measured cell, the relaxed fractional coordinates put the farthest atom 0.30 Å from its measured place."], "notes_on_the_results": {"notes": ["Relaxed Tl₂TeI₆: space group P2_1/c, 18 atoms in the primitive cell, 41.53 Å³ per atom, 5.77 g/cm³", "Neighbours: Tl has 8 I at 3.46 to 3.80 Å [1 more I at 4.47 Å]. Te has 6 I (2 at 2.94 and 4 at 2.95 Å) [TeI₆ octahedron]. I1 has 1 Te at 2.94 Å and 2 Tl at 3.46 and 3.56 Å. I2 has 1 Te at 2.95 Å and 3 Tl (1 at 3.63, 1 at 3.69 and 1 at 3.80 Å). I3 has 1 Te at 2.95 Å and 3 Tl (1 at 3.56, 1 at 3.64 and 1 at 3.78 Å).", "DFT ends in this structure both from the starting structure and from a learned potential's guess.", "Formation energy: −0.348 eV per atom, from hcp Tl (space group P6_3/mmc), trigonal Te (space group P3_121) and solid I₂ (space group Cmce).", "Magnetism: no moments survive from a start with parallel spins.", "Band gap (MS2): 1.81 eV, indirect, from a point near k = (0, 0.25, 0.17) to the zone-boundary point k = (0.5, 0, 0). The least direct gap is 1.92 eV, at the zone-boundary point k = (0.5, 0, 0). Spin–orbit coupling, which is left out, may narrow this gap. In our tests on 202 insulators with thallium, pooled over methods from PBE and r²SCAN to hybrids and G₀W₀, it took 0.15 eV off the gap in the median, and up to 1.0. Here k is in the reciprocal axes of the conventional cell."]}, "run_times": {"this_calculation": ["VASP, MS2 single point, 2 runs (18 atoms, 8 k-points, spin-polarised, light settings): 7.2 to 7.3 min each on 4 vCPUs (AMD EPYC).", "The learned potential PET-OMat, finite-difference Hessian to precondition DFT's relaxation, 3 runs (18 atoms): 8 to 11 s each on 4 vCPUs, summing to 28 s.", "VASP, MS2 relaxation, 3 runs (18 atoms): from 6.4 min (8 k-points, 4 steps) to 9.0 min (36 k-points, 3 steps) on 16 vCPUs, summing to 23 min.", "VASP, MS2 single point with band energies (18 atoms, 18 k-points, bands at 108 k-points): 17 min on 16 vCPUs (Intel Xeon).", "Together these used 12 vCPU-hours."]}}